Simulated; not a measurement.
{"formula": "Pd8InGe2", "space_group": "Immm", "property": "optical response and colour of a metal", "method": {"name": "r²SCAN", "program": "dft", "known_error": "In our tests on 21 metals, its reflectance near 633 nm missed the measured one by 4 percentage points in the median, but by 19 to 28 in copper, TiN and AuAl₂, and in an earlier test by 38 in VN."}, "notes": ["The spectrum is that of independent particles, without local fields or spin–orbit coupling. The free electrons' damping isn't calculated, but taken as 0.1 eV. The transitions between bands are smeared by 0.1 eV, and their lifetimes, which would smooth peaks and dips, are left out.", "A reflectance is a flat surface's at normal incidence, and the colour is that of its mirror reflection in daylight. They and ε are means over polarisations. The film is free-standing and has that mean ε, and the sunlight is AM1.5G. The sphere is far smaller than the wavelength, and a value for a range is a mean over photon energy.", "The lowest plasmon is taken as the first energy at which ε₁ rises through zero with an ε₂ under 2, or under 5 if that zero is sharp."], "values": {"unscreened_plasma_energy_of_free_electrons_eV": 4.94, "least_unscreened_plasma_energy_over_polarisations_eV": 4.46, "polarisation_of_plasmon_and_onset": "along b", "lowest_plasmon_eV": null, "interband_onset_eV": null, "reflectance_percent": {"450 nm": 57, "550 nm": 62, "633 nm": 63, "650 nm": 63}, "permittivity_at_633_nm": {"ε1": -8.6, "ε2": 21}, "interband_ε2": {"0.5 eV": 41, "0.75 eV": 44, "1 eV": 39, "1.25 eV": 38, "1.5 eV": 28, "2 eV": 20, "3 eV": 9.3, "5 eV": 6.0}, "plasmonic_quality_−ε1/ε2_at_633_nm": 0.4, "colour_CIELAB": {"L*": 83, "a*": -1, "b*": 4, "C*": 4}, "sunlight_absorbed_by_an_opaque_piece_percent": 35, "daylight_through_a_10_nm_film_percent": 24, "width_of_hyperbolic_range_eV": 0.0, "absorption_of_a_small_sphere_in_water_um2_per_um3": {"400 to 700 nm": 19, "700 to 1350 nm": 4.4}, "mean_interband_ε2_from_800_to_2500_nm": 38}, "structure": {"cell": {"a": 3.999, "b": 7.031, "c": 12.185}, "sites": [["Pd", "4g", 0, 0.3034, 0], ["Pd", "4i", 0, 0, 0.1494], ["Pd", "8l", 0, 0.2204, 0.3343], ["In", "2b", 0, 0.5, 0.5], ["Ge", "4j", 0.5, 0, 0.3196]], "relaxed_in": "r²SCAN", "starting_structure": "a calculated one from the Alexandria database"}, "ground_state": {"method": "r²SCAN", "program": "dft", "energy_above_hull_meV_per_atom": 33, "magnetic_order": "none"}, "notes_on_the_results": {"notes": ["The free electrons' plasma energy is 4.94 eV (4.6 along a, 5.7 along b and 4.5 along c). The plasmon is given for light polarised along b, where the crystal conducts best. That polarisation's ε₁ first rises through zero at 4.27 eV, but with an ε₂ of 5.9 that is too damped to count as a plasmon. That polarisation has no plasmon up to 24 eV.", "For light polarised along b, the ε₂ of the transitions between bands is already over 1 at 0.3 eV, the lowest energy that is looked at, so no onset is given.", "At 633 nm, depending on the polarisation, it reflects 65% along a, 63% along b and 63% along c, a contrast of 2 points.", "The absorption of a small sphere of it in water has no strong, clear peak between 0.5 and 5 eV, but rises to 65 μm² per μm³ by 5 eV. The sphere's plasmon needs ε₁ near −3.5 and a small ε₂.", "From 4.27 eV to 7.30 eV, ε₁ is negative for one polarisation and positive for another, and that is the widest of several such stretches. But to count as hyperbolic it has to be larger in size than ε₂ in both, and no such range is 0.05 eV wide. Within that stretch it comes nearest at 6.84 eV, where ε is −0.08 + 4.2i along a, −0.36 + 4.6i along b and 0.36 + 4.4i along c."]}, "run_times": {"this_property": ["r²SCAN single point with independent-particle optics (11 atoms, 432 k-points, 186 bands, k·p interpolation between the k-points): 3.8 min on 4 vCPUs (AMD EPYC)."]}}